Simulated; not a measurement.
{"formula": "LaY5In6", "space_group": "Immm", "property": "relaxed structure and formation energy", "method": {"name": "r²SCAN", "program": "dft", "known_error": "On alloys and other crystals with few anions or none in our tests, it missed measured formation enthalpies by 0.05 eV per atom and volumes by 1.5% on average. Its competing phases and elements may have used any of our builds. Put on one zero, their energies agreed within 0.13 meV per atom in nine of ten, but about one magnetic run in fifty ended in another state."}, "notes": ["A learned potential took the relaxation's first steps, and DFT finished it. No distortion of lower symmetry was looked for, except any that an order of spins or orbitals brings, so the crystal may be unstable against one.", "The hull is built from a list of measured and predicted phases of these elements, in the same method. Most of those were relaxed by a learned potential and then loosely by DFT, which in a few left the potential's cell as it was.", "In our tests the cohesive energies of 22 transition metals missed by 0.4 eV per atom on average, and a compound carries its elements' errors in proportion.", "The states at the Fermi level are averaged over about 0.1 eV.", "A label such as Y1 counts that element's sites, in the structure's order.", "The formation energy is relative to double hcp La, hcp Y (ferromagnetic in r²SCAN, unlike the real metal; the moments lower that metal by about 40 meV per Y atom) and tetragonal In.", "Our list of phases has no other structure of this formula, so none was compared."], "values": {"formation_energy_eV_per_atom": -0.607, "energy_above_hull_meV_per_atom": 23, "cohesive_energy_eV_per_atom": 3.85, "band_gap_eV": 0.0, "states_at_fermi_level_per_eV_per_atom": 0.47, "unenhanced_sommerfeld_coefficient_mJ_per_K2_per_mol_of_atoms": 1.1, "density_g_per_cm3": 6.47, "volume_Å3_per_atom": 27.2, "magnetic_order": "none", "dimensions_of_bonding": 3, "is_polar": false, "nearest_neighbours_Å": {"Y–In": 3.21, "La–In": 3.36}, "neighbours": {"La": "8 In (4 at 3.36 and 4 at 3.38 Å) and 6 Y (4 at 3.74 and 2 at 3.76 Å)", "Y1": "8 In (4 at 3.21 and 4 at 3.31 Å) and 2 La at 3.76 Å", "Y2": "8 In (2 at 3.23, 2 at 3.24 and 4 at 3.25 Å) and 6 Y (2 at 3.76, 2 at 3.83 and 2 at 3.85 Å)", "Y3": "8 In (2 at 3.26, 2 at 3.28 and 4 at 3.32 Å), 2 La at 3.74 Å and 4 Y (2 at 3.76 and 2 at 3.85 Å)", "In1": "6 Y (2 at 3.21, 2 at 3.24 and 2 at 3.28 Å), 2 La at 3.36 Å and 1 In at 3.50 Å", "In2": "7 Y at 3.23 to 3.32 Å, 1 La at 3.38 Å and 3 In (1 at 3.63 and 2 at 3.70 Å)"}, "lowest_mixture_of_other_formulas": [{"formula": "YIn", "space_group": "Cmcm", "share_of_atoms": 0.691, "formation_energy_eV_per_atom": -0.621, "structure_is_by_analogy": true}, {"formula": "La2Y3In4", "space_group": "P2_1/c", "share_of_atoms": 0.214, "formation_energy_eV_per_atom": -0.635, "structure_is_by_analogy": true}, {"formula": "La3In5", "space_group": "Cmcm", "share_of_atoms": 0.095, "formation_energy_eV_per_atom": -0.686, "structure_is_by_analogy": true}], "energy_above_that_mixture_meV_per_atom": 23}, "structure": {"cell": {"a": 5.379, "b": 7.523, "c": 16.134}, "sites": [["La", "2a", 0, 0, 0], ["Y", "2d", 0.5, 0, 0.5], ["Y", "4i", 0, 0, 0.331], ["Y", "4j", 0.5, 0, 0.1607], ["In", "4h", 0, 0.2325, 0.5], ["In", "8l", 0, 0.2586, 0.1712]], "relaxed_in": "r²SCAN", "before_relaxation": {"source": "a calculated one from the Alexandria database", "space_group": "Immm", "cell": {"a": 5.372, "b": 7.57, "c": 16.143}, "sites": [["La", "2a", 0, 0, 0], ["Y", "2d", 0.5, 0, 0.5], ["Y", "4i", 0, 0, 0.3315], ["Y", "4j", 0.5, 0, 0.1616], ["In", "4h", 0, 0.2348, 0.5], ["In", "8l", 0, 0.2574, 0.1708]]}}, "notes_on_the_results": {"notes": ["The YIn in the mixture lies 17 meV per atom below a measured form, which is in space group Pm-3m (COD 1539397).", "The relaxed crystal is itself among the listed phases, one from Alexandria.", "No lower state came from starting with parallel spins."]}, "run_times": {"relaxation_and_ground_state": ["The learned potential PET-MAD, first guess at the structure, which DFT may not use (12 atoms): 12 s on 4 vCPUs (AMD EPYC).", "r²SCAN single point, 5 runs (12 atoms): from 15 s (120 k-points, light settings) to 30 s (243 k-points) on 4 vCPUs (AMD EPYC), summing to 2.1 min.", "r²SCAN relaxation (12 atoms, 135 k-points, 5 steps): 10 s on 16 vCPUs (AMD EPYC).", "r²SCAN single point with band energies (12 atoms, 144 k-points, bands at 110 k-points): 15 s on 16 vCPUs (AMD EPYC).", "Together these used 16 vCPU-minutes."]}}